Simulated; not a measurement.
{"formula": "KPu2Br6", "space_group": "P-31m", "property": "magnetic ground state among collinear orders", "method": {"name": "r²SCAN+U (U = 1 eV on Pu)", "program": "dft", "known_error": "Our tests don't give its error for the magnetic order of a compound of Np or Pu, and it can choose the wrong order, or give one to a crystal that really has none."}, "notes": ["The moments are spins alone, and a site's is that within a sphere whose radius is about 0.4 of its atom's shortest bond.", "The values with spin–orbit coupling rest on a further run, with no atom moved and the spins started along c. All the others leave it out. A small change in an actinide's spin doesn't show that the coupling matters little.", "In our tests, r²SCAN+U put plutonium's dihalides, Pu₂Cl₅ and Pu₂Br₅ 40 to 110 meV per atom below mixtures of the metal and the trihalide. That is doubtful, since a study of the phase diagram of Pu and PuCl₃ found no lower chloride (Los Alamos report LADC-5728).", "The moments on plutonium are the spins alone, without the orbital moment, which opposes the spin and is usually as large or larger. The real moments on plutonium, and their order, may be quite different, or they may vanish. With five 5f electrons plutonium's real moment is about 1 μB at most, and with six it is zero, so a larger spin here doesn't mean a larger real moment."], "caution": "Some of these results are doubtful; see the notes after them.", "values": {"magnetic_order": "ferromagnetic", "kind_of_order_is_decided_in_this_method": false, "net_moment_μB_per_formula_unit": 11.0, "magnetisation_T": 0.36, "site_moments_μB": {"Pu": 5.21}, "with_spin_orbit": {"sizes_of_spin_moments_μB": {"Pu": 5.05}, "net_spin_moment_μB_per_formula_unit": 10.72}, "without_it_on_the_same_k_points": {"sizes_of_spin_moments_μB": {"Pu": 5.21}, "net_spin_moment_μB_per_formula_unit": 11.0}}, "structure": {"cell": {"a": 7.634, "c": 7.008}, "sites": [["K", "1a", 0, 0, 0], ["Pu", "2d", "1/3", "2/3", 0.5], ["Br", "6k", 0.3633, 0, 0.261]], "relaxed_in": "r²SCAN+U (U = 1 eV on Pu)", "starting_structure": "a calculated one from the Alexandria database"}, "ground_state": {"method": "r²SCAN+U", "program": "dft", "energy_above_hull_meV_per_atom": 0}, "notes_on_the_results": {"notes": ["By their coarse meshes of k-points, the list's energies can be several meV off.", "The magnetic order is undecided, since the lowest states are too close to rank with confidence. One of them has opposed spins and no net moment, and the values are for another.", "This is the lowest state found from 13 collinear starts. The list's distances and energies, per Pu, are from rougher runs with fewer k-points, on the structure relaxed from parallel spins. With the full k-points, and relaxed only where that promised a gain, the best other state lies within 0.1 meV per Pu of it. The list leaves out further states, from +3.2 up.", "An order of the f orbitals strains the crystal by up to 1.5% and shifts atoms by up to 0.05 Å, which is averaged out in the structure that is given. Before that averaging, Pu has 6 Br (4 at 2.95 and 2 at 2.97 Å).", "The electrons with a U may settle in several states, and this is the lowest that a search found in this cell. The orbitals with a U have less symmetry than the starting structure, and the atoms were free to follow. An order of f orbitals can distort a crystal far more here than it really does. A run that starts from free atoms' orbitals, with high parallel spins, ends instead in a metal. That lies 29 meV per atom above the lowest state that a search of the orbitals finds, with both on a starting guess that a learned potential had relaxed and DFT hadn't."]}}